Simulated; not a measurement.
{"formula": "LaRu4Sb12", "space_group": "Im-3", "property": "the elastic constants, and the bulk, shear and Young's moduli, in a hybrid", "method": {"name": "small strains in a hybrid, starting from the crystal as relaxed in PBE0", "program": "dft", "run_in": "PBE0", "as_run": ["The DFT code strained the relaxed crystal in PBE0. Its stresses are corrected for a coarse k-mesh by runs of r²SCAN. r²SCAN has next to no gap there, so a second coarse mesh checks that correction. With unscreened exchange a metal's shear constants may be further off."], "in_general": "The crystal is strained slightly along each independent direction, in the hybrid that relaxed it and its own magnetic order. Each cell's atoms are relaxed on a coarse k-mesh, and r²SCAN's change of stress on a fine one corrects for that, except in a magnetic or correlated insulator, or where a strain nearly closes r²SCAN's gap. The moduli are Hill's means at 0 K. The DFT code relaxes the crystal and each strained cell's atoms, and gives the stresses. Our own scripts combine them and fit the constants.", "caveats": ["Those differ slightly, which adds to the error of any difference between the runs, and can by itself fail a check."]}, "caution": "Some of these results are doubtful; see the notes after them.", "structure": {"cell": {"a": 9.267}, "sites": [["La", "2a", 0, 0, 0], ["Ru", "8c", 0.25, 0.25, 0.25], ["Sb", "24g", 0, 0.1584, 0.3424]], "relaxed_in": "PBE0", "starting_structure": "a calculated one from the Materials Project"}, "values": {"bulk_modulus_in_GPa": 112, "shear_modulus_in_GPa": 56, "Young's_modulus_in_GPa": 145}, "notes_on_the_results": {"notes": ["The DFT code strained the relaxed crystal in PBE0. Its stresses are corrected for a coarse k-mesh by runs of r²SCAN. r²SCAN has next to no gap there, so a second coarse mesh checks that correction. With unscreened exchange a metal's shear constants may be further off.", "Elastic constants in GPa (atoms relaxed under strains of about 2%): C₁₁ = 225, C₁₂ = 55.2, C₄₄ = 42.5.", "A polycrystal, by Hill's mean: bulk modulus 112 GPa, shear modulus 56.3 GPa, Young's modulus 145 GPa, Poisson's ratio 0.28.", "With 27 k-points on the coarse mesh in place of 8, the bulk and shear moduli are 113 and 56.2 GPa, and single strains' stiffnesses move by up to 5%.", "Held at PBE0's lattice and not its own, and with its atoms relaxed, r²SCAN gives a bulk modulus of 116 GPa and a shear modulus of 58.7 GPa."], "on_the_method": {"caveats": ["With 27 k-points on the coarse mesh in place of 8, the bulk and shear moduli are 113 and 56.2 GPa, and single strains' stiffnesses move by up to 5%."]}}, "run_times": {"this_calculation": ["r²SCAN relaxation in a fixed cell for the elastic constants, 3 runs (17 atoms, 7×7×7 k-mesh): from 49 s (3 steps) to 2.9 min (5 steps) on 16 vCPUs (AMD EPYC), summing to 6.4 min.", "PBE0 relaxation in a fixed cell for the elastic constants, 2 runs (17 atoms, 2×2×2 k-mesh, 5 steps): 3.9 to 5.7 min each on 16 vCPUs (AMD EPYC).", "r²SCAN single point for the elastic constants, 4 runs (17 atoms): from 7 s (2×2×2 k-mesh) to 11 s (3×3×3 k-mesh) on 4 vCPUs (Intel Xeon), summing to 35 s.", "r²SCAN single point for the elastic constants, 2 runs (17 atoms, 7×7×7 k-mesh): 29 to 63 s each on 16 vCPUs.", "PBE0 single point for the elastic constants, 2 runs (17 atoms, 3×3×3 k-mesh): 2.2 to 3.2 min each on 16 vCPUs (AMD EPYC).", "Together these used 6.2 vCPU-hours."]}}